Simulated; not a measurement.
{"formula": "LiEuPSe4", "space_group": "Ama2", "property": "relaxed structure and ground state", "method": {"name": "AM05", "program": "VASP 6.6.1", "in_general": "The crystal is relaxed with density functional theory in VASP, a plane-wave PAW code, using AM05, a GGA functional, with spin. DFT starts from a learned potential's guess (PET-MAD or PET-OMat) where that lies near the starting structure, and from the starting structure too where the guess goes far. A few collinear magnetic orders are tried wherever a moment survives, and the relaxation keeps the starting symmetry unless such an order lowers it. All this is at 0 K, for perfectly ordered crystals, without zero-point energy, spin–orbit coupling, a Hubbard U or long-range dispersion forces. VASP gives the energies, forces and stresses, and our own optimiser moves the atoms and the cell, with the stress corrected for the finite cutoff.", "caveats": ["The ground state's runs didn't search the filling of the open d or f shell, so a state of lower energy, perhaps with a gap, may have been missed."]}, "notes": ["Eu's 4f electrons are in the valence. Functionals often place such levels poorly, and we haven't tested AM05 on them."], "caution": "Some of these results are doubtful; see the notes after them.", "structure": {"cell": {"a": 9.679, "b": 9.785, "c": 7.32}, "sites": [["Li", "4a", 0, 0, 0], ["Eu", "4a", 0, 0, 0.4725], ["P", "4b", 0.25, 0.2108, 0.983], ["Se", "4b", 0.25, 0.0232, 0.1625], ["Se", "4b", 0.25, 0.3951, 0.1604], ["Se", "8c", 0.0565, 0.2108, 0.816]], "relaxed_in": "AM05", "starting_structure": "a calculated one from the Materials Project", "before_relaxation": {"space_group": "Ama2", "cell": {"a": 9.713, "b": 10.012, "c": 7.593}, "sites": [["Li", "4a", 0, 0, 0], ["Eu", "4a", 0, 0, 0.4746], ["P", "4b", 0.25, 0.2159, 0.9989], ["Se", "4b", 0.25, 0.0291, 0.1695], ["Se", "4b", 0.25, 0.3995, 0.1691], ["Se", "8c", 0.0569, 0.213, 0.8348]]}}, "values": {"volume_Å3_per_atom": 24.76, "density_g_per_cm3": 4.85, "formation_energy_eV_per_atom": -0.898, "band_gap_eV": 0.06, "least_direct_gap_eV": 0.06, "magnetic_order": "antiferromagnetic", "net_spin_moment_μB_per_formula_unit": 0.0, "largest_atomic_spin_moment_μB": 6.73}, "notes_on_the_results": {"notes": ["Relaxed LiEuPSe₄: space group Ama2, 14 atoms in the primitive cell, 24.76 Å³ per atom, 4.85 g/cm³", "Neighbours: Li has 4 Se (2 at 2.52 and 2 at 2.71 Å) and 1 Eu at 3.46 Å [LiSe₄, with angles of 88, 115, 120 and 128°]. Eu has 8 Se at 2.97 to 3.33 Å and 1 Li at 3.46 Å. P has 4 Se (1 at 2.22, 2 at 2.24 and 1 at 2.26 Å). Se1 has 1 P at 2.26 Å, 2 Li at 2.71 Å and 2 Eu at 3.33 Å. Se2 has 1 P at 2.22 Å and 2 Eu at 2.97 Å. Se3 has 1 P at 2.24 Å, 1 Li at 2.52 Å and 2 Eu at 3.10 and 3.30 Å.", "Formation energy: −0.898 eV per atom, from bcc Li (space group Im-3m), hcp Eu (space group P6_3/mmc, ferromagnetic in AM05; AM05 puts this form 16 meV per atom lower than bcc Eu), black P (space group Cmce; measured enthalpies usually start from red P or else from white P, which lies higher) and trigonal Se (space group P3_121).", "Magnetism: undecided, since the lowest states are too close to rank with confidence. One has a net moment of 6.9 μB per formula unit, and the results here are for another, which is antiferromagnetic, with no net moment. Spins are opposed in all of the Eu–Eu pairs at 4.84 Å and in none at 6.11 Å. The spins form alternating (100) layers, 4.8 Å apart. The pairs that Se bridges at over 140° are Eu–Se–Eu at 6.11 Å (145°), all parallel. The moments within atomic spheres, whose radii are about 0.4 of each atom's shortest bond and so grow with it, are Eu ±6.73 μB.", "This is the lowest state found from nine collinear starts. On the structure relaxed from parallel spins, rougher runs with fewer k-points give the states these energies in meV per Eu, by the share of Eu–Eu pairs that are opposed: none at 4.84 Å and all at 6.11 Å, −5.5; this order (all at 4.84 Å and none at 6.11 Å), −5.2; half at 4.84 Å and half at 6.11 Å, −4.0; half at 4.84 Å and all at 6.11 Å, −3.8; parallel, 0. With the full k-points, and relaxed only where that promised a gain, this state lies 3.6 meV per Eu below parallel spins. Relaxing this order promised next to no gain, so its structure is the one to which the parallel start relaxed. The order that is lowest in the list has no final run to set against this one, so the pattern of the opposed spins is in doubt. The list leaves out further states, from −3.2 up.", "Band gap (AM05): 0.06 eV, direct, at the zone-boundary point k = (0, 1, 0). Here k is in the reciprocal axes of the conventional cell."], "on_the_method": {"caveats": ["Relaxing this order promised next to no gain, so its structure is the one to which the parallel start relaxed. The order that is lowest in the list has no final run to set against this one, so the pattern of the opposed spins is in doubt."]}}, "run_times": {"this_calculation": ["VASP, AM05 single point, 9 runs (14 atoms, spin-polarised): from 70 s (16 k-points, light settings) to 6.4 min (144 k-points) on 16 vCPUs (AMD EPYC), summing to 30 min.", "VASP, AM05 single point, 7 runs (28 atoms, spin-polarised, light settings): from 4.3 min (54 k-points) to 11 min (50 k-points) on 32 vCPUs, summing to 50 min.", "The learned potential PET-OMat, finite-difference Hessian to precondition DFT's relaxation (14 atoms): 11 s on 4 vCPUs (Intel Xeon).", "VASP, AM05 relaxation (14 atoms, 63 k-points, spin-polarised, 8 steps): 17 min on 16 vCPUs (AMD EPYC).", "VASP, AM05 single point with band energies (14 atoms, 144 k-points, bands at 166 k-points, spin-polarised): 13 min on 16 vCPUs (AMD EPYC).", "Together these used 43 vCPU-hours."]}}